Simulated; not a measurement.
{"formula": "MgFe2B6", "space_group": "Immm", "property": "magnetic moments under pressure", "method": {"name": "r²SCAN, from cells of slightly less and more volume with the shape and atoms relaxed, at 0 K", "program": "dft", "known_error": "In our tests of r²SCAN on three strongly magnetic metals, the net moment's fall with pressure was within 12% of the measured one in two of them, but three times too small in YFe₂, and in 29 crystals whose d ln m/d ln V was 1 or more, another meta-GGA found no magnetic order in half, and typically differed by a factor of two in the rest."}, "notes": ["The remaining notes are on the crystal's structure and ground state.", "r²SCAN puts the magnetic metals Cr, Fe and Co too low in energy beside many of their compounds, so one that has been made can seem unstable, most of all where that element is among its competing phases.", "r²SCAN can give a metal moments that are too large, or that the real one lacks, and can choose the wrong order."], "structure": {"cell": {"a": 2.96, "b": 6.126, "c": 8.378}, "sites": [["Mg", "2a", 0, 0, 0], ["Fe", "4j", 0.5, 0, 0.348], ["B", "4h", 0, 0.1522, 0.5], ["B", "8l", 0, 0.2441, 0.3077]], "relaxed_in": "r²SCAN", "starting_structure": "a calculated one from the Alexandria database"}, "values": {"log_moment_slope_with_log_volume": 2.32, "hydrostatic_bulk_modulus_GPa": 199}, "ground_state": {"method": "r²SCAN", "program": "dft", "energy_above_hull_meV_per_atom": 63, "magnetic_order": "antiferromagnetic"}, "notes_on_the_results": {"notes": ["With 2% less and more volume (steps of 0.02 in ln V), and the shape and atoms relaxed, in the same magnetic order, the pressure changes by +4.16 and −3.81 GPa, which is a bulk modulus of 199 GPa. Each 1% of volume changes a by 0.33%, b by 0.57% and c by 0.11%.", "The integral of the spin density's size, which is 0.34 μB per atom, changes by −4.39% when squeezed and by +4.87% when stretched, so d ln m/d ln V is 2.32."]}, "run_times": {"this_property": ["r²SCAN relaxation in a fixed cell, 8 runs (18 atoms, 560 k-points, spin-polarised): from 23 s to 76 s (both of those: 3 steps) on 16 vCPUs, summing to 5.9 min."]}}